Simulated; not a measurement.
{"formula": "InPO4·H2O", "space_group": "P-1", "property": "relaxed structure and formation energy", "method": {"name": "r²SCAN", "program": "dft", "known_error": "On oxides and halides in our tests, it missed measured formation enthalpies by 0.07 eV per atom and volumes by 1% on average. Its competing phases and elements may have used any of our builds. Put on one zero, their energies agreed within 0.13 meV per atom in nine of ten, but about one magnetic run in fifty ended in another state."}, "notes": ["The hull is built from a list of measured and predicted phases of these elements, in the same method. Most of those were relaxed by a learned potential and then loosely by DFT, which in a few left the potential's cell as it was.", "The formation energy leaves out zero-point energy, which matters with so much hydrogen.", "A label such as H1 counts that element's sites, in the structure's order.", "Our list of phases has no other structure of this formula, so none was compared.", "The gap in r²SCAN is typically 20 to 30% too narrow, by our tests."], "structure": {"cell": {"a": 5.453, "b": 5.531, "c": 6.563, "alpha": 97.44, "beta": 94.6, "gamma": 107.34}, "sites": [["In", "2i", 0.1404, 0.232, 0.2204], ["H", "2i", 0.4072, 0.8532, 0.2537], ["H", "2i", 0.4161, 0.8735, 0.7868], ["P", "2i", 0.2316, 0.3762, 0.7447], ["O", "2i", 0.0839, 0.271, 0.5307], ["O", "2i", 0.1392, 0.1604, 0.8816], ["O", "2i", 0.1714, 0.618, 0.8413], ["O", "2i", 0.4232, 0.0365, 0.2651], ["O", "2i", 0.4733, 0.5645, 0.2507]], "relaxed_in": "r²SCAN", "before_relaxation": {"source": "a measured one from the Crystallography Open Database", "space_group": "P-1", "cell": {"a": 5.434, "b": 5.551, "c": 6.545, "alpha": 97.59, "beta": 94.56, "gamma": 107.56}, "sites": [["In", "2i", 0.1401, 0.233, 0.2198], ["H", "2i", 0.42, 0.91, 0.28], ["H", "2i", 0.47, 0.93, 0.8], ["P", "2i", 0.2306, 0.3757, 0.7441], ["O", "2i", 0.0817, 0.2688, 0.5295], ["O", "2i", 0.1405, 0.16, 0.8812], ["O", "2i", 0.167, 0.6137, 0.8415], ["O", "2i", 0.4155, 0.0336, 0.2613], ["O", "2i", 0.4731, 0.5626, 0.252]]}}, "values": {"formation_energy_eV_per_atom": -1.863, "energy_above_hull_meV_per_atom": 0, "cohesive_energy_eV_per_atom": 4.6, "band_gap_eV": 4.34, "gap_is_direct": false, "least_direct_gap_eV": 4.47, "density_g_per_cm3": 4.07, "volume_Å3_per_atom": 10.33, "magnetic_order": "none", "dimensions_of_bonding": 3, "is_polar": false, "nearest_neighbours_Å": {"H–O": 0.98, "P–O": 1.51, "In–O": 2.08}, "neighbours": {"In": "6 O at 2.08 to 2.23 Å [InO₆ octahedron, angles 75 to 103°]", "H1 and H2": "1 O at 0.98 Å, facing 1 O at 1.73 to 1.74 Å (O–H···O 158 to 164°)", "P": "4 O (1 at 1.51, 2 at 1.54 and 1 at 1.57 Å)", "O1, O3 and O5": "1 P at 1.51 to 1.54 Å and 1 In at 2.08 to 2.14 Å (P–O–In 133 to 141°)", "O2": "1 P at 1.57 Å and 2 In at 2.21 and 2.23 Å", "O4": "2 H at 0.98 Å (109° apart) and 1 In at 2.15 Å"}, "shortest_distances_of_other_pairs_Å": {"In–In": 3.51}, "lowest_mixture_of_other_formulas": [{"formula": "InPO4·2H2O", "space_group": "P2_1/c", "share_of_atoms": 0.667, "formation_energy_eV_per_atom": -1.663, "structure_is_from": "the Materials Project"}, {"formula": "InPO4", "space_group": "Cmcm", "share_of_atoms": 0.333, "formation_energy_eV_per_atom": -2.253, "structure_is_from": "the Materials Project"}], "energy_above_that_mixture_meV_per_atom": -3}, "measured": ["Measured at an unlisted temperature: a = 5.434 Å, b = 5.551 Å, c = 6.545 Å, α = 97.59°, β = 94.56° and γ = 107.56° (Tang and Lachgar, Inorganic Chemistry, 1998; COD 9012528). The relaxed volume is 0.4% larger. In the measured cell, the relaxed fractional coordinates put every atom but H within 0.05 Å of its measured place, and every H within 0.36 Å. A measured place of H is often rough, above all where it was found with X-rays, which hardly see H and put it too near the atom that it is bonded to.", "Measured: density 4.088 g/cm³ (triclinic, calculated from X-ray cell).", "Measured: volume 10.28 Å³/atom (diffraction)."], "notes_on_the_results": {"notes": ["DFT reaches this structure both by itself and after a learned potential has taken the relaxation's first steps. No distortion of lower symmetry was looked for, except any that an order of spins or orbitals brings, so the crystal may be unstable against one.", "Through its 6 O, In shares an edge with 1 In, and corners with 5 P. Through its 4 O, P shares corners with 5 In.", "The formation energy is relative to tetragonal In, H₂ molecules, black P (measured enthalpies usually start from red P or else from white P, which lies higher) and O₂ molecules.", "The relaxed crystal is itself among the listed phases, one from the Materials Project, and the Materials Project or the COD lists a sample in its space group.", "No moments survive from a start with parallel spins.", "The band gap is indirect, from the zone-boundary point k = (0.5, 0, −0.5) to Γ. The least direct gap lies at Γ. Here k is in the reciprocal axes of the conventional cell."]}, "run_times": {"relaxation_and_ground_state": ["r²SCAN single point, 3 runs (18 atoms): from 8 s to 9 s (both of those: 60 k-points, spin-polarised) on 16 vCPUs (AMD EPYC), summing to 25 s.", "r²SCAN relaxation, 2 runs (18 atoms): 10 s (60 k-points, 7 steps) and 11 s (36 k-points, 10 steps) on 16 vCPUs (AMD EPYC).", "r²SCAN single point with band energies (18 atoms, 60 k-points, bands at 195 k-points): 11 s on 16 vCPUs (AMD EPYC).", "r²SCAN single point with band energies (18 atoms, 60 k-points, bands at 14 k-points): 11 s on 4 vCPUs (AMD EPYC).", "Together these used 16 vCPU-minutes."]}}